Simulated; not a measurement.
{"formula": "Bi2CrO6", "space_group": "Aea2", "property": "large polarons", "method": {"name": "r²SCAN, by Fröhlich's model and Feynman's solution of it, from the band masses, the Born charges and the vibrations at Γ", "program": "dft", "known_error": "In our tests on six simple semiconductors and halides, the electrons' coupling lay within 20% of the value that follows from measurements in five (listed by Devreese, arXiv:cond-mat/0004497) and was half of it in CuCl (whose measured phonon we took from memory), and holes, edges of d or f bands and compounds of Pb, Bi or Po weren't tested."}, "notes": ["Spin–orbit coupling is left out. Where an edge is made of the levels of Bi, other than s levels, it can change that carrier's mass severalfold, and the other values change with the mass.", "Masses are in electron masses, at the polar phonons' energy from each band edge, and α is the Fröhlich coupling. The model leaves out short-range forces, which can trap a carrier whatever its α.", "Here k is in the reciprocal vectors of the cell that is given.", "The remaining notes are on the crystal's structure and ground state.", "The gap in r²SCAN is typically 20 to 30% too narrow, by our tests."], "caution": "Some of these results are doubtful; see the notes after them.", "structure": {"cell": {"a": 5.766, "b": 15.079, "c": 5.73}, "sites": [["Bi", "8b", 0.0161, 0.1693, 0], ["Cr", "4a", 0, 0, 0.5092], ["O", "8b", 0.1426, 0.0769, 0.6622], ["O", "8b", 0.1708, 0.4399, 0.8475], ["O", "8b", 0.2296, 0.248, 0.2776]], "relaxed_in": "r²SCAN", "starting_structure": "a guess, made by putting other elements into another crystal's structure, and relaxing or resizing it with learned potentials"}, "values": {"electron_frohlich_coupling": null, "electron_polaron_binding_meV": null, "electron_polaron_mass_m_e": null, "hole_frohlich_coupling": 5.22, "hole_polaron_binding_meV": 244, "hole_polaron_mass_m_e": null, "mean_longitudinal_polar_phonon_meV": 43}, "ground_state": {"method": "r²SCAN", "program": "dft", "energy_above_hull_meV_per_atom": 24, "magnetic_order": "none"}, "notes_on_the_results": {"notes": ["ε∞ is 6.39 and ε₀ is 72.2, and 1/ε∞ − 1/ε₀, as a mean over directions, is 0.142. The longitudinal polar modes that screen most lie between 19 and 113 meV. One mean stands for them only roughly.", "Electrons, at a point near k = (0, 0, 0.55): the conductivity mass is 1.1, and α uses ⟨√m⟩² = 1.1. Summed over the polar modes, α is 2.75, and with a mean phonon of 43 meV the length √(ħ/2mω) is 9.1 Å. The polaron is bound by 124 meV, and its mass is 2.0. None of these numbers for the electrons counts as a value, since in r²SCAN another valley at a point near k = (0.44, 0, 0), or a flat stretch of the band, lies within 0.05 eV of their edge, and the model leaves that out.", "Holes, at Γ: the conductivity mass is 3.7, and α uses ⟨√m⟩² = 3.8. Summed over the polar modes, α is 5.22, and with a mean phonon of 43 meV the length √(ħ/2mω) is 4.8 Å. The polaron is bound by 244 meV, and its mass is 18. With the band's anisotropy, the coupling adds to the polaron's mass, to first order, as α = 5.69 would in a round band. By direction and band, the masses run from about 2.3 to 11 or more, so one mass stands for them only roughly. The polaron's mass counts as no value, since at so strong a coupling it rises steeply with any error in α, and the carrier may trap itself.", "Each band within 0.12 eV of an edge is calculated out to 0.4 Å⁻¹ from it, and interpolated smoothly between the calculated directions. The conductivity mass is from the carriers' mean squared speed in those bands, by Boltzmann's weights. Their kT is set to two fifths of the phonons' energy, so that a parabolic band's current would be carried at that energy.", "For the coupling and the range of masses, a band is taken as a parabola in each direction, which understates α and the polaron's mass where it flattens further out. Where it doesn't reach the phonons' energy, the parabola is fitted where it comes nearest to that, and is rough. In the coupling, a split-off band counts by its Boltzmann factor at 300 K, or is left out if it's over 0.04 eV away and flat in some direction. A polaron's mass is the conductivity mass times the factor that Feynman's whole solution gives for the ellipsoid that best fits its band."]}, "run_times": {"this_property": ["r²SCAN DFPT Γ-point phonons, permittivity and Born charges with their ground state (18 atoms, 75 k-points, further k-points of its own for the field's response): 87 s on 16 vCPUs (Intel Xeon).", "r²SCAN DFPT Γ-point phonons with their ground state (18 atoms, 240 k-points): 3.0 min on 16 vCPUs (Intel Xeon).", "r²SCAN single point with band energies, 2 runs (18 atoms, 36 k-points): 13 s (bands at 56 k-points) and 20 s (bands at 105 k-points) on 16 vCPUs (Intel Xeon).", "r²SCAN single point with band energies, 4 runs (18 atoms, 36 k-points): from 14 s (bands at 5 k-points) to 27 s (bands at 14 k-points) on 4 vCPUs (Intel Xeon), summing to 82 s.", "r²SCAN single point with band energies (18 atoms, 36 k-points, bands at 169 k-points): 61 s on 4 vCPUs (Intel Xeon).", "Together these used 90 vCPU-minutes."]}}